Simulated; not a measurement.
{"formula": "NpP", "space_group": "Fm-3m", "property": "Mössbauer parameters", "of": {"nucleus": "237Np"}, "method": {"name": "r²SCAN", "program": "dft", "known_error": "In our tests its isomer shifts missed 6 measured ones by 6 mm/s on average, of a range of 92."}, "notes": ["The parameters are for atoms at rest. They are calculated with harder PAW data than usual. Velocities are for the γ ray of 59.54 keV. The coupling is eQVzz, for the ground level's tabulated quadrupole moment Q of +3886 mb (Stone, IAEA, INDC(NDS)-0833, 2021).", "The isomer shift is against NpAl₂, from the density at the nucleus by a straight line that is fitted to the measured shifts of 6 sites. So few sites, of which only one is in a metal, make the known error itself unsure. The one of Np(VI) was missed by 16 mm/s when it was left out of the fit. We haven't compared this nucleus's calculated couplings with measured ones.", "Spin–orbit coupling is left out, which can move the gradients at and beside Np. In our tests it moved some heavy elements' by next to nothing, and Bi's in Bi₂Se₃ by over half.", "The gradients are those of the magnetic state, whose order, uneven filling of the orbitals or slight distortion can give a site a gradient or an asymmetry that the structure's symmetry forbids.", "The remaining notes are on the crystal's structure and ground state.", "A partly filled 5f shell has several states in r²SCAN, and a calculation can end in one that is up to 0.1 eV per atom above the lowest, with another gap and another ranking of the magnetic orders. In our tests, r²SCAN's volumes for metals with moments on uranium, plutonium or americium ran from 6% too small to 15% too large.", "The ground state's moments on neptunium are the spins alone, without the orbital moments that spin–orbit coupling brings. The real moments on neptunium, and their order, may be quite different, and in many such metals they vanish.", "DFT can miss strong correlation in the 5f bands of neptunium, so the real states at the Fermi level may be quite different.", "r²SCAN can give a metal moments that are too large, or that the real one lacks, and can choose the wrong order."], "caution": "The crystal's structure or ground state is in some doubt; see the notes after the results.", "structure": {"cell": {"a": 5.76}, "sites": [["Np", "4a", 0, 0, 0], ["P", "4b", 0.5, 0.5, 0.5]], "relaxed_in": "r²SCAN", "starting_structure": "a calculated one from the Materials Project"}, "values": {"sites": {"Np": {"isomer_shift_mm_per_s": 12, "quadrupole_coupling_mm_per_s": null}}}, "ground_state": {"method": "r²SCAN", "program": "dft", "energy_above_hull_meV_per_atom": 0, "magnetic_order": "ferromagnetic", "kind_of_order_is_decided_in_this_method": false}, "notes_on_the_results": {"notes": ["At Np the calculation gives a quadrupole coupling eQVzz of −4.50 mm/s, from Vzz = −2.30 along ⟨100⟩ (towards a neighbouring P) and η = 0, with Vzz in 10²¹ V/m².", "No quadrupole coupling is given as a value, since the f shell may be partly filled, and this calculation can't be relied on for which of its orbitals are filled.", "No hyperfine field is given, since at Np it usually comes mostly from the 5f electrons' orbital moment, which needs spin–orbit coupling.", "The structure's symmetry would allow no gradient at Np, but the calculated crystal lies slightly off that symmetry, by too little to be shown.", "The remaining notes are on the crystal's structure and ground state.", "A distortion to a lower symmetry strains the crystal by up to 0.9%, which is averaged out in the structure that is given.", "Spin–orbit coupling takes the ground state's density of states at the Fermi level from 0.35 to 0.52 per eV per atom. So large a change may come from a sharp peak, and is then unreliable."]}, "run_times": {"this_property": ["r²SCAN single point with electric field gradients, 2 runs (8 atoms, spin-polarised, 800 eV cutoff): 86 s (972 k-points) and 3.0 min (2,025 k-points) on 16 vCPUs (AMD EPYC)."]}}